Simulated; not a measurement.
{"formula": "MnNi6Rh", "space_group": "P4/mmm", "property": "magnetic ground state among collinear orders", "method": {"name": "r²SCAN", "program": "dft", "known_error": "On metals of V to Ni other than oxides and halides in our tests, it told rightly whether a magnet has a net moment or is an antiferromagnet in 82 of 96, made strong magnets' net moments 14% too large on average, and gave moments to 13 of 22 that have no magnetic order. Its competing phases and elements may have used any of our builds. Put on one zero, their energies agreed within 0.13 meV per atom in nine of ten, but about one magnetic run in fifty ended in another state."}, "notes": ["The moments are spins alone, and a site's is that within a sphere whose radius is about 0.4 of its atom's shortest bond.", "A label such as Ni1 counts that element's sites, in the structure's order.", "Moments that are too large can reverse the polarisation's sign, as they do in iron.", "In our tests r²SCAN made most magnetic metals' net moments too large, a few by over half. A weak moment can be several times too large, and even a large one may not be real."], "caution": "Some of these results are doubtful; see the notes after them.", "structure": {"cell": {"a": 5.048, "c": 3.584}, "sites": [["Mn", "1a", 0, 0, 0], ["Ni", "2f", 0, 0.5, 0], ["Ni", "4k", 0.2501, 0.2501, 0.5], ["Rh", "1c", 0.5, 0.5, 0]], "relaxed_in": "r²SCAN", "starting_structure": "a calculated one from the Alexandria database"}, "values": {"magnetic_order": "ferromagnetic", "kind_of_order_is_decided_in_this_method": true, "net_moment_μB_per_formula_unit": 9.47, "magnetisation_T": 1.21, "site_moments_μB": {"Mn": 3.65, "Ni1": 0.88, "Ni2": 0.86, "Rh": 0.97}, "spin_polarisation_at_fermi_level_percent": -69, "list_of_orders": [{"order": "parallel spins", "energy_meV_per_magnetic_atom": 0}, {"order": "spins opposed in half of the Mn–Mn pairs at 3.58 Å and none at 5.05 Å", "energy_meV_per_magnetic_atom": 51}, {"order": "spins opposed in all of the Mn–Mn pairs at 3.58 Å and all at 5.05 Å", "energy_meV_per_magnetic_atom": 55}, {"order": "spins opposed in none of the Mn–Mn pairs at 3.58 Å and half at 5.05 Å", "energy_meV_per_magnetic_atom": 83}]}, "ground_state": {"method": "r²SCAN", "program": "dft", "energy_above_hull_meV_per_atom": 23}, "notes_on_the_results": {"notes": ["By their coarse meshes of k-points, the list's energies can be several meV off.", "The polarisation is averaged over about 0.1 eV, and is negative since it favours the minority spin.", "This is the lowest state found from nine collinear starts. The list's distances and energies, per Mn or Ni atom, are from rougher runs with fewer k-points, on the structure relaxed from parallel spins. With the two compared states relaxed and with the full k-points, the best other state of short period (spins opposed in all of the pairs at 3.58 Å and all at 5.05 Å) lies 54 meV per Mn or Ni atom higher. An order that turns over less often, as with two layers up and two down, or unevenly, as with one spin in four, lies closer to parallel spins, at +51 meV per Mn or Ni atom in the rougher runs, but isn't counted as the best other state. The list leaves out further states, from +92 up.", "The ground state leaves out spin–orbit coupling, which is strong on Rh, and can change or remove the moments, and with them the order and any gap."]}}